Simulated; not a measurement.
{"formula": "WN", "space_group": "P-6m2", "property": "core-level shift in X-ray photoemission", "of": {"line": "N 1s", "reference": "TiN, in space group 225"}, "method": {"name": "r²SCAN without spin–orbit coupling, with a core electron lifted to the Fermi level on one atom in a supercell of 54 atoms, and the valence electrons relaxed (ΔSCF). Our own script subtracts the reference crystal's result", "program": "VASP 6.6.1", "known_error": "In our tests on 43 lines of metals it missed the measured shifts by 0.3 eV on average, and Pd's and Pt's in intermetallics were about 0.6 too high."}, "notes": ["A positive shift is a higher binding energy than the reference's. The initial-state part is from the level's depth in the ground state, and the screening part is positive where the hole is screened less well than in the reference. Satellites, vibrations and surfaces are left out.", "The level's depth is from the crystal's own cell, and the screening part from two runs of the supercell with the same settings, with the hole and without. There the hole's atom is a species of its own, and the others may have softer PAW files.", "The reference was calculated at its measured structure.", "The remaining notes are on the crystal's structure and ground state.", "A real form can lie above another if it is made at high pressure or temperature. DFT can also misrank two forms, as r²SCAN puts rutile above anatase, and hcp Co above bcc."], "values": {"binding_energy_from_the_fermi_level_eV": 399.07, "binding_energy_shift_eV": 1.9, "initial_state_part_eV": 2.06, "screening_part_eV": -0.17, "counted_from": "the Fermi level", "reference_counted_from": "the Fermi level"}, "structure": {"cell": {"a": 2.852, "c": 2.891}, "sites": [["W", "1a", 0, 0, 0], ["N", "1d", "1/3", "2/3", 0.5]], "relaxed_in": "r²SCAN", "starting_structure": "a calculated one from the Materials Project"}, "ground_state": {"method": "r²SCAN", "program": "our DFT code", "energy_above_hull_meV_per_atom": 326, "magnetic_order": "none"}, "notes_on_the_results": {"notes": ["The remaining notes are on the crystal's structure and ground state.", "The crystal lies 326 meV per atom above another structure of this formula, one from OQMD in space group Pm-3m."]}, "run_times": {"this_property": ["VASP, r²SCAN ground state with its core levels, 2 runs (2 atoms): 20 s (23×23×23 k-mesh) and 46 s (22×22×22 k-mesh) on 16 vCPUs (AMD EPYC).", "VASP, r²SCAN ΔSCF core-level binding energy from a ground state and a core-hole run, 2 runs (54 atoms, 4×4×4 k-mesh): 6.1 to 8.7 min each on 16 vCPUs (AMD EPYC).", "Together these used 4.2 vCPU-hours.", "Its runs, timed or not, include those on its reference."]}}